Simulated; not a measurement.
{"formula": "Cs2Se5", "space_group": "C2/m", "property": "electric field gradients and quadrupole couplings", "method": {"name": "r²SCAN+rVV10", "program": "dft", "known_error": "In our tests on 74 crystals, 83 quadrupole couplings of various elements lay typically 10% from the measured ones, and within 25% four times in five, though small ones can be far off."}, "notes": ["The gradients are for atoms at rest. Vzz is the tensor's principal value of largest size. A coupling is the size of eQVzz/h, for the isotope's tabulated quadrupole moment Q (Stone, IAEA, INDC(NDS)-0833, 2021). A site's number counts its element's sites in the structure's order.", "The remaining notes are on the crystal's structure and ground state.", "The gap in r²SCAN+rVV10 is typically 20 to 30% too narrow, by our tests."], "caution": "Some of these results are doubtful; see the notes after them.", "values": {"sites": {"Cs": {"Vzz_1e21_V_per_m2": -5.76, "asymmetry": 0.03, "Vzz_axis": "along a", "isotope": "133Cs", "quadrupole_coupling_size_MHz": 0.477, "highest_NQR_line_MHz": 0.102}, "Se1": {"Vzz_1e21_V_per_m2": -65.5, "asymmetry": 0.08}, "Se2": {"Vzz_1e21_V_per_m2": 47.4, "asymmetry": 0.91}}}, "structure": {"cell": {"a": 11.621, "b": 8.693, "c": 5.202, "beta": 116.92}, "sites": [["Cs", "4i", 0.3179, 0, 0.6347], ["Se", "2a", 0, 0, 0], ["Se", "8j", 0.0761, 0.2194, 0.7446]], "relaxed_in": "r²SCAN+rVV10", "starting_structure": "a calculated one from the Alexandria database"}, "ground_state": {"method": "r²SCAN+rVV10", "program": "dft", "energy_above_hull_meV_per_atom": 10, "magnetic_order": "none"}, "notes_on_the_results": {"notes": ["Where the asymmetry is near 1, Vzz's sign and axis say little.", "The remaining notes are on the crystal's structure and ground state.", "The crystal lies 10 meV per atom above another structure of this formula, one from the Materials Project in space group P2_12_12_1."]}, "run_times": {"this_property": ["r²SCAN+rVV10 single point with electric field gradients (7 atoms, 175 k-points): 30 s on 4 vCPUs (Intel Xeon)."]}}